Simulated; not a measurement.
{"formula": "V6WMo3", "space_group": "P2_1/m", "property": "relaxed structure and formation energy", "method": {"name": "r²SCAN", "program": "dft", "known_error": "On magnetic metals in our tests, it missed measured formation enthalpies by 0.08 eV per atom and volumes by 2% on average. Its competing phases and elements may have used any of our builds. Put on one zero, their energies agreed within 0.13 meV per atom in nine of ten, but about one magnetic run in fifty ended in another state."}, "notes": ["A learned potential took the relaxation's first steps, and DFT finished it. No distortion of lower symmetry was looked for, except any that an order of spins or orbitals brings, so the crystal may be unstable against one.", "The values with spin–orbit coupling rest on a further run, with no atom moved and the spins started along c. All the others leave it out.", "The hull is built from a list of measured and predicted phases of these elements, in the same method. Most of those were relaxed by a learned potential and then loosely by DFT, which in a few left the potential's cell as it was.", "In our tests the cohesive energies of 22 transition metals missed by 0.4 eV per atom on average, and a compound carries its elements' errors in proportion.", "The states at the Fermi level are averaged over about 0.1 eV.", "A label such as V1 counts that element's sites, in the structure's order.", "The formation energy is relative to bcc V, bcc W and bcc Mo.", "Our list of phases has no other structure of this formula, so none was compared.", "r²SCAN can give a metal moments that are too large, or that the real one lacks, and can choose the wrong order."], "values": {"formation_energy_eV_per_atom": -0.1, "energy_above_hull_meV_per_atom": 9, "cohesive_energy_eV_per_atom": 5.39, "band_gap_eV": 0.0, "states_at_fermi_level_per_eV_per_atom": 0.85, "unenhanced_sommerfeld_coefficient_mJ_per_K2_per_mol_of_atoms": 2.0, "density_g_per_cm3": 9.12, "volume_Å3_per_atom": 14.16, "magnetic_order": "ferromagnetic", "kind_of_order_is_decided_in_this_method": true, "net_moment_μB_per_formula_unit": 1.18, "formation_energy_with_spin_orbit_eV_per_atom": -0.097, "band_gap_with_spin_orbit_eV": 0.0, "states_at_fermi_level_with_spin_orbit_per_eV_per_atom": 0.87, "dimensions_of_bonding": 3, "is_polar": false, "nearest_neighbours_Å": {"V–Mo": 2.59, "V–V": 2.62, "V–W": 2.63}, "neighbours": {"V1": "7 Mo at 2.62 to 2.70 Å and 7 V (1 at 2.67, 4 at 3.04 and 2 at 3.05 Å)", "V2 and V5": "4 Mo at 2.63 to 2.66 Å, 7 V (1 at 2.62 to 2.63 and 6 at 3.04 to 3.08 Å) and 3 W at 2.64 to 2.67 Å", "V3": "8 V at 2.62 to 2.67 Å, 2 W at 3.01 Å and 4 Mo (1 at 3.02 and 3 at 3.03 Å)", "V4": "4 Mo (1 at 2.59, 2 at 2.62 and 1 at 2.63 Å), 1 W at 2.63 Å and 9 V (3 at 2.64 to 2.66 and 6 at 3.04 to 3.06 Å)", "V6": "5 Mo at 2.61 to 2.67 Å, 1 W at 2.63 Å and 8 V (2 at 2.64 and 6 at 3.04 to 3.06 Å)", "W": "10 V (8 at 2.63 to 2.67 and 2 at 3.01 Å), 2 Mo at 3.06 and 3.08 Å and 2 W at 3.08 Å", "Mo1": "8 V at 2.62 to 2.65 Å, 5 Mo (2 at 3.06 and 3 at 3.07 Å) and 1 W at 3.06 Å", "Mo2": "11 V (8 at 2.59 to 2.70 and 3 at 3.02 to 3.03 Å) and 3 Mo at 3.07 Å", "Mo3": "9 V (8 at 2.62 to 2.67 and 1 at 3.03 Å), 4 Mo at 3.06 Å and 1 W at 3.08 Å"}, "lowest_mixture_of_other_formulas": [{"formula": "V3Mo2", "space_group": "R-3m", "share_of_atoms": 0.736, "formation_energy_eV_per_atom": -0.121, "structure_is_by_analogy": true}, {"formula": "V4W5", "space_group": "C2/m", "share_of_atoms": 0.18, "formation_energy_eV_per_atom": -0.09, "structure_is_from": "OQMD"}, {"formula": "V14Mo", "space_group": "P-1", "share_of_atoms": 0.084, "formation_energy_eV_per_atom": -0.04, "structure_is_from": "our own calculations"}], "energy_above_that_mixture_meV_per_atom": 9}, "structure": {"cell": {"a": 7.472, "b": 4.301, "c": 9.157, "beta": 105.77}, "sites": [["V", "2e", 0.0502, 0.25, 0.4005], ["V", "2e", 0.2487, 0.25, -0.001], ["V", "2e", 0.3517, 0.25, 0.2978], ["V", "2e", 0.4496, 0.25, 0.5993], ["V", "2e", 0.6518, 0.25, 0.2016], ["V", "2e", 0.8501, 0.25, 0.7997], ["W", "2e", 0.551, 0.25, 0.8981], ["Mo", "2e", 0.1504, 0.25, 0.698], ["Mo", "2e", 0.7445, 0.25, 0.5031], ["Mo", "2e", 0.953, 0.25, 0.1022]], "relaxed_in": "r²SCAN", "before_relaxation": {"source": "a calculated one from the Alexandria database", "space_group": "P2_1/m", "cell": {"a": 7.518, "b": 4.325, "c": 9.169, "beta": 105.49}, "sites": [["V", "2e", 0.05, 0.25, 0.3998], ["V", "2e", 0.2496, 0.25, 0.0001], ["V", "2e", 0.3514, 0.25, 0.2974], ["V", "2e", 0.4503, 0.25, 0.5991], ["V", "2e", 0.6506, 0.25, 0.202], ["V", "2e", 0.8493, 0.25, 0.7992], ["W", "2e", 0.551, 0.25, 0.8981], ["Mo", "2e", 0.1505, 0.25, 0.6985], ["Mo", "2e", 0.745, 0.25, 0.5029], ["Mo", "2e", 0.9523, 0.25, 0.1021]]}}, "notes_on_the_results": {"notes": ["The relaxed crystal is itself among the listed phases, one from Alexandria."]}, "run_times": {"relaxation_and_ground_state": ["The learned potential PET-OMat, first guess at the structure, which DFT may not use (20 atoms): 9 s on 4 vCPUs (AMD EPYC).", "r²SCAN single point, 19 runs: from 23 s (20 atoms, 120 k-points, light settings) to 7.2 min (40 atoms, 60 k-points, spin-polarised, light settings) on 4 vCPUs, summing to 37 min.", "r²SCAN single point, 2 runs (spin-polarised, light settings): 53 s (40 atoms, 60 k-points) and 5.4 min (80 atoms, 30 k-points) on 16 vCPUs.", "r²SCAN relaxation (20 atoms, 140 k-points, spin-polarised, 5 steps): 5 s on one H100 GPU.", "r²SCAN single point, 6 runs (spin-polarised): from 32 s (40 atoms, 60 k-points, light settings) to 9.5 min (80 atoms, 100 k-points) on 16 vCPUs, summing to 17 min.", "r²SCAN relaxation, 3 runs (spin-polarised): from 3.5 min (20 atoms, 400 k-points, 4 steps) to 13 min (80 atoms, 100 k-points, 5 steps) on 16 vCPUs (AMD EPYC), summing to 20 min.", "r²SCAN single point with band energies (20 atoms, 400 k-points, bands at 251 k-points, spin-polarised): 1.8 min on 16 vCPUs (AMD EPYC).", "r²SCAN single point with density of states (20 atoms, 72 k-points, 576-point k-mesh for the density of states, spin-polarised): 38 s on 16 vCPUs (AMD EPYC).", "r²SCAN+SOC single point with density of states (20 atoms, 72 k-points, 576-point k-mesh for the density of states): 2.5 min on 16 vCPUs (AMD EPYC).", "Together these used 16 vCPU-hours and 5 s of an H100."]}}